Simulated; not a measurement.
{"material": "amorphous Lu₂O₃ on InP", "family": "amorphous insulators on silicon, germanium and other cubic channels", "design": {"channel": "InP", "host": "Lu", "guest": null, "share": 0.5, "nitrogen": 0}, "what": "one periodic stack of amorphous Lu₂O₃ and InP(001), with two interfaces", "formula": "In48Lu56O96P40", "method": "A stack is periodic, with two abrupt interfaces on InP(001), and has no native oxide, interlayer, hydrogen or fixed charge. Both of the channel's faces end in In. The insulator has just enough extra anions to take the electrons of the faces' cut bonds. The insulator was melted and quenched between the faces by the learned potential PET-MAD, with every mass set to 25 u, under restraints that keep the channel whole, its back bonds free of anions, the anions apart and the film unpolarised. Then r²SCAN relaxed it for up to about eight steps at one k-point, with the channel's inner planes held, and lined up the two sides by the potentials at their atoms. The insulator's edges are medians over 6 cells of the glass alone, which PET-MAD quenched and r²SCAN relaxed. They are from PBE0 with 1/ε∞ of exact exchange, in one snapshot of PET-MAD's zero-point and 300 K vibrations. The channel's edges are HSE06's at r²SCAN's lattice, with the valence edge raised as spin–orbit coupling raises r²SCAN's. The code is our DFT code, but for the channel's lattice and spin–orbit shift and the glass's ε∞, which are VASP's.", "check_against_measurements": {"summary": "This method failed its check, against internal photoemission from one group on 12 channels and photoemission from seven groups on silicon. Between channels, a change in the insulator's conduction edge over the channel's valence edge was 0.68 eV off (root mean square), where 0.5 was allowed and predicting no change gives 0.70. A change of insulator was 0.69 eV off for electrons, against 0.64, and 0.87 for holes, against 0.92. Without silica, both were about twice as far off as predicting no change. Against internal photoemission, the conduction edges of insulators other than silica lay 0.5 eV too low on silicon, on average, and 0.5 eV too high on germanium. Barriers for holes were 0.7 eV too high on average, and Al₂O₃'s and HfO₂'s on silicon 0.9 to 2.3 eV too high. Nine of the alloy channels weren't compared, SiGe among them. The channel's gap, which the barrier for electrons subtracts, is unchecked, as are the density, the permittivity and the bonds.", "properties": {}}, "caveats": ["The potential feels no long-range field, and it sets where the ions near the interface end up, and so the interface's dipole. Melting eight pairs again in r²SCAN moved their mean barriers by up to 0.7 eV, and the standard errors leave that out.", "A stack has a gap if r²SCAN gives it over 0.3 eV at its one k-point. The others are averaged in, and the mean is unsound if they are the majority.", "By our own rule, a cell is partly crystallised if its cations' strongest Bragg peak is over half a perfect crystal's. Glassy ones have 0.15 to 0.4 of it, and some lie between.", "The hybrid's gaps of these glasses can miss those of real films by about 2 eV either way. Silica's is 9.9 eV against a measured 8.9 (Afanas'ev and Stesmans, 2000)."], "this_stack": {"electron_barrier_ev": 2.231, "hole_barrier_ev": 1.934, "r2scan_gap_at_one_k_point_ev": 1.612}, "mean_of_all_stacks": {"electron_barrier_ev": 2.25, "hole_barrier_ev": 1.915, "percent_with_a_gap": 100.0}, "partly_crystallised": false, "strongest_bragg_peak_of_the_cations": 0.235, "mean_atom_of_the_channel_faces": {"bonds_to_insulator_anions": 2.5, "bonds_to_insulator_cations": 0.312, "bonds_along_the_face": 0.0, "share_with_under_four_bonds": 0.0}, "largest_force_left_ev_angstrom": 0.058, "quench_ps": 14.1, "structure_from_learned_potential": {"lattice_angstrom": [[11.81, 0.0, 0.0], [0.0, 11.81, 0.0], [0.0, 0.0, 31.753]], "sites_fractional": [["In", 0.9823, 0.9846, 0.4706], ["In", 0.23, 0.2124, 0.4726], ["In", 0.0396, 0.5065, 0.4674], ["In", 0.2478, 0.7611, 0.468], ["In", 0.4878, 0.0326, 0.4661], ["In", 0.7208, 0.2382, 0.4496], ["In", 0.514, 0.5323, 0.4747], ["In", 0.7676, 0.7359, 0.4511], ["P", 0.1323, 0.3616, 0.4212], ["P", 0.3637, 0.1323, 0.415], ["P", 0.1209, 0.8816, 0.4206], ["P", 0.3748, 0.6262, 0.4232], ["P", 0.6123, 0.3929, 0.4174], ["P", 0.875, 0.1207, 0.419], ["P", 0.6214, 0.8794, 0.4223], ["P", 0.8936, 0.6017, 0.4153], ["In", 0.0005, 0.2515, 0.3725], ["In", 0.246, 0.997, 0.3712], ["In", 0.0036, 0.75, 0.3726], ["In", 0.2511, 0.497, 0.3743], ["In", 0.4978, 0.2537, 0.3708], ["In", 0.7467, 0.9962, 0.3718], ["In", 0.4985, 0.7506, 0.3739], ["In", 0.7503, 0.498, 0.37], ["P", 0.125, 0.125, 0.3254], ["P", 0.375, 0.375, 0.3254], ["P", 0.125, 0.625, 0.3254], ["P", 0.375, 0.875, 0.3254], ["P", 0.625, 0.125, 0.3254], ["P", 0.875, 0.375, 0.3254], ["P", 0.625, 0.625, 0.3254], ["P", 0.875, 0.875, 0.3254], ["In", 0.0, 0.0, 0.2789], ["In", 0.25, 0.25, 0.2789], ["In", 0.0, 0.5, 0.2789], ["In", 0.25, 0.75, 0.2789], ["In", 0.5, 0.0, 0.2789], ["In", 0.75, 0.25, 0.2789], ["In", 0.5, 0.5, 0.2789], ["In", 0.75, 0.75, 0.2789], ["P", 0.125, 0.375, 0.2325], ["P", 0.375, 0.125, 0.2325], ["P", 0.125, 0.875, 0.2325], ["P", 0.375, 0.625, 0.2325], ["P", 0.625, 0.375, 0.2325], ["P", 0.875, 0.125, 0.2325], ["P", 0.625, 0.875, 0.2325], ["P", 0.875, 0.625, 0.2325], ["In", 0.0, 0.25, 0.186], ["In", 0.25, 0.0, 0.186], ["In", 0.0, 0.75, 0.186], ["In", 0.25, 0.5, 0.186], ["In", 0.5, 0.25, 0.186], ["In", 0.75, 0.0, 0.186], ["In", 0.5, 0.75, 0.186], ["In", 0.75, 0.5, 0.186], ["P", 0.125, 0.125, 0.1395], ["P", 0.375, 0.375, 0.1395], ["P", 0.125, 0.625, 0.1395], ["P", 0.375, 0.875, 0.1395], ["P", 0.625, 0.125, 0.1395], ["P", 0.875, 0.375, 0.1395], ["P", 0.625, 0.625, 0.1395], ["P", 0.875, 0.875, 0.1395], ["In", 0.997, 0.0017, 0.0938], ["In", 0.2427, 0.2566, 0.0955], ["In", 0.9904, 0.507, 0.0923], ["In", 0.2525, 0.7491, 0.0959], ["In", 0.5088, 0.9958, 0.0932], ["In", 0.744, 0.255, 0.0924], ["In", 0.503, 0.4999, 0.0919], ["In", 0.7571, 0.7461, 0.0897], ["P", 0.121, 0.3817, 0.0476], ["P", 0.3773, 0.1349, 0.053], ["P", 0.1259, 0.8712, 0.05], ["P", 0.3853, 0.639, 0.0486], ["P", 0.6135, 0.3689, 0.0417], ["P", 0.876, 0.1329, 0.0481], ["P", 0.6459, 0.8892, 0.0435], ["P", 0.8648, 0.6108, 0.0367], ["In", 0.9886, 0.2687, 0.0023], ["In", 0.2725, 0.9939, 0.0133], ["In", 0.0242, 0.7231, 0.0041], ["In", 0.2492, 0.5132, 0.0088], ["In", 0.4598, 0.2603, 0.9966], ["In", 0.7406, 0.0464, 0.9951], ["In", 0.5155, 0.7638, 0.0018], ["In", 0.7257, 0.4553, 0.9797], ["O", 0.8273, 0.7939, 0.8989], ["Lu", 0.7466, 0.2403, 0.8243], ["Lu", 0.8425, 0.7147, 0.8351], ["O", 0.8871, 0.2104, 0.7781], ["O", 0.4107, 0.5024, 0.8717], ["O", 0.845, 0.0967, 0.8537], ["Lu", 0.8966, 0.2181, 0.9101], ["Lu", 0.1391, 0.9045, 0.8313], ["O", 0.0906, 0.4339, 0.8005], ["O", 0.0137, 0.0117, 0.7969], ["O", 0.191, 0.8282, 0.5471], ["O", 0.9175, 0.6003, 0.7822], ["O", 0.9759, 0.299, 0.8605], ["Lu", 0.3272, 0.946, 0.5448], ["Lu", 0.5873, 0.4702, 0.8462], ["Lu", 0.8647, 0.2475, 0.7122], ["Lu", 0.0632, 0.9599, 0.7345], ["Lu", 0.2016, 0.396, 0.5711], ["Lu", 0.7523, 0.9654, 0.8863], ["O", 0.5566, 0.419, 0.5229], ["O", 0.3893, 0.9777, 0.7151], ["O", 0.4942, 0.9463, 0.7971], ["O", 0.5135, 0.7653, 0.645], ["O", 0.7129, 0.3576, 0.7241], ["Lu", 0.1675, 0.7259, 0.6923], ["Lu", 0.332, 0.6805, 0.856], ["O", 0.1732, 0.5816, 0.8641], ["Lu", 0.4856, 0.0087, 0.9285], ["Lu", 0.5471, 0.7959, 0.5144], ["O", 0.2451, 0.569, 0.5697], ["O", 0.603, 0.0791, 0.882], ["O", 0.5017, 0.5273, 0.6141], ["O", 0.2983, 0.9949, 0.61], ["O", 0.5679, 0.5452, 0.7052], ["Lu", 0.3846, 0.669, 0.5928], ["O", 0.5795, 0.8482, 0.7321], ["O", 0.0454, 0.8148, 0.9487], ["Lu", 0.8344, 0.0201, 0.7877], ["O", 0.4691, 0.642, 0.5338], ["Lu", 0.0516, 0.6893, 0.8954], ["O", 0.4588, 0.8475, 0.572], ["Lu", 0.6205, 0.5582, 0.5615], ["Lu", 0.9314, 0.4526, 0.8318], ["O", 0.7571, 0.8819, 0.8231], ["O", 0.5551, 0.2852, 0.8438], ["Lu", 0.0942, 0.6537, 0.5552], ["O", 0.7623, 0.8148, 0.6588], ["O", 0.0249, 0.4631, 0.5306], ["Lu", 0.185, 0.3945, 0.7431], ["O", 0.2859, 0.5145, 0.7885], ["O", 0.7545, 0.0266, 0.6107], ["O", 0.0556, 0.291, 0.5949], ["Lu", 0.6204, 0.8829, 0.6086], ["O", 0.8414, 0.2428, 0.5482], ["O", 0.3998, 0.8908, 0.9799], ["Lu", 0.6836, 0.443, 0.6596], ["Lu", 0.5257, 0.3323, 0.7361], ["O", 0.6636, 0.1048, 0.7885], ["O", 0.8822, 0.9069, 0.7318], ["Lu", 0.8555, 0.6668, 0.624], ["Lu", 0.7159, 0.106, 0.5456], ["O", 0.3717, 0.417, 0.9774], ["Lu", 0.6329, 0.7166, 0.6928], ["O", 0.7879, 0.5821, 0.6864], ["O", 0.2396, 0.762, 0.8055], ["Lu", 0.3595, 0.8526, 0.7664], ["Lu", 0.0922, 0.1933, 0.6531], ["O", 0.3593, 0.2975, 0.5965], ["O", 0.4561, 0.1758, 0.7584], ["O", 0.61, 0.8762, 0.9228], ["O", 0.2202, 0.252, 0.8544], ["O", 0.0687, 0.7777, 0.7475], ["O", 0.0444, 0.0549, 0.6081], ["O", 0.988, 0.545, 0.6051], ["O", 0.2136, 0.4426, 0.6425], ["O", 0.1525, 0.9073, 0.6784], ["Lu", 0.3911, 0.4133, 0.6489], ["O", 0.5687, 0.1765, 0.5823], ["Lu", 0.1137, 0.6314, 0.7899], ["O", 0.3958, 0.8696, 0.4867], ["O", 0.1001, 0.0446, 0.8765], ["O", 0.7565, 0.4276, 0.8149], ["O", 0.9163, 0.5816, 0.8759], ["O", 0.8483, 0.0378, 0.941], ["Lu", 0.8442, 0.9805, 0.6698], ["O", 0.5487, 0.4727, 0.7814], ["O", 0.888, 0.8252, 0.486], ["O", 0.2873, 0.326, 0.5167], ["Lu", 0.056, 0.4976, 0.6644], ["O", 0.9941, 0.6841, 0.6714], ["O", 0.391, 0.6961, 0.9237], ["O", 0.266, 0.1801, 0.6736], ["O", 0.0504, 0.1754, 0.9518], ["O", 0.5294, 0.0225, 0.6517], ["O", 0.0158, 0.7706, 0.8376], ["Lu", 0.4562, 0.5319, 0.9371], ["O", 0.6023, 0.6309, 0.9689], ["Lu", 0.9013, 0.3949, 0.5782], ["O", 0.7486, 0.2866, 0.8895], ["O", 0.2252, 0.9797, 0.7741], ["Lu", 0.4169, 0.5795, 0.7498], ["Lu", 0.7211, 0.5172, 0.7563], ["Lu", 0.9987, 0.1467, 0.5537], ["Lu", 0.5652, 0.0257, 0.7315], ["Lu", 0.8364, 0.8557, 0.5472], ["O", 0.3427, 0.7322, 0.7152], ["O", 0.1653, 0.2228, 0.7632], ["Lu", 0.2497, 0.1384, 0.9031], ["O", 0.4532, 0.7036, 0.8003], ["O", 0.3874, 0.1024, 0.5179], ["O", 0.2093, 0.8048, 0.8864], ["O", 0.7141, 0.7314, 0.5777], ["O", 0.0245, 0.3381, 0.694], ["Lu", 0.128, 0.8939, 0.6101], ["O", 0.614, 0.1527, 0.4905], ["Lu", 0.0348, 0.9943, 0.9352], ["O", 0.7587, 0.5009, 0.5993], ["O", 0.6571, 0.6543, 0.8527], ["O", 0.6543, 0.6493, 0.4921], ["O", 0.2534, 0.7536, 0.631], ["Lu", 0.256, 0.7978, 0.9482], ["Lu", 0.2942, 0.1208, 0.7373], ["O", 0.1351, 0.5609, 0.7222], ["Lu", 0.6612, 0.1686, 0.6414], ["O", 0.7245, 0.6988, 0.7594], ["O", 0.3666, 0.41, 0.7182], ["O", 0.3748, 0.0374, 0.8753], ["O", 0.5346, 0.2956, 0.6667], ["O", 0.86, 0.3424, 0.9659], ["O", 0.7932, 0.297, 0.6457], ["Lu", 0.3759, 0.8749, 0.6609], ["O", 0.2138, 0.9938, 0.9524], ["O", 0.6061, 0.4343, 0.9256], ["Lu", 0.3958, 0.1379, 0.6284], ["O", 0.1053, 0.1082, 0.5004], ["Lu", 0.6074, 0.7976, 0.7972], ["O", 0.9765, 0.0983, 0.6932], ["Lu", 0.2456, 0.4262, 0.8441], ["Lu", 0.4581, 0.269, 0.5379], ["Lu", 0.0607, 0.1852, 0.818], ["O", 0.971, 0.7865, 0.5867], ["Lu", 0.6757, 0.7175, 0.9146], ["O", 0.6033, 0.1322, 0.9695], ["Lu", 0.5893, 0.2491, 0.9096], ["Lu", 0.8979, 0.7213, 0.7277], ["O", 0.4101, 0.193, 0.9376], ["O", 0.8867, 0.0224, 0.5284], ["Lu", 0.4963, 0.1062, 0.8267], ["O", 0.1657, 0.6394, 0.9735], ["O", 0.1237, 0.6497, 0.4892], ["O", 0.7314, 0.0948, 0.7001], ["O", 0.6611, 0.9269, 0.539]]}, "structure_after_r2scan": {"lattice_angstrom": [[11.81, 0.0, 0.0], [0.0, 11.81, 0.0], [0.0, 0.0, 31.753]], "sites_fractional": [["In", 0.9776, 0.9812, 0.4669], ["In", 0.2412, 0.2031, 0.4743], ["In", 0.0201, 0.5064, 0.4605], ["In", 0.2437, 0.7544, 0.4732], ["In", 0.4913, 0.0317, 0.464], ["In", 0.7446, 0.2524, 0.468], ["In", 0.5169, 0.5249, 0.4725], ["In", 0.7648, 0.7331, 0.4499], ["P", 0.1334, 0.3576, 0.423], ["P", 0.3676, 0.1339, 0.4135], ["P", 0.1257, 0.878, 0.4216], ["P", 0.3718, 0.6251, 0.424], ["P", 0.6264, 0.3839, 0.4216], ["P", 0.871, 0.1258, 0.4209], ["P", 0.6228, 0.8799, 0.421], ["P", 0.8881, 0.6074, 0.4095], ["In", 0.0008, 0.2502, 0.3738], ["In", 0.2467, 0.9971, 0.3719], ["In", 0.0076, 0.7548, 0.3719], ["In", 0.2498, 0.4957, 0.3756], ["In", 0.5049, 0.2574, 0.3724], ["In", 0.7491, 0.0008, 0.3728], ["In", 0.496, 0.7492, 0.3748], ["In", 0.7456, 0.4935, 0.3695], ["P", 0.125, 0.125, 0.3254], ["P", 0.375, 0.375, 0.3254], ["P", 0.125, 0.625, 0.3254], ["P", 0.375, 0.875, 0.3254], ["P", 0.625, 0.125, 0.3254], ["P", 0.875, 0.375, 0.3254], ["P", 0.625, 0.625, 0.3254], ["P", 0.875, 0.875, 0.3254], ["In", 0.0, 0.0, 0.2789], ["In", 0.25, 0.25, 0.2789], ["In", 0.0, 0.5, 0.2789], ["In", 0.25, 0.75, 0.2789], ["In", 0.5, 0.0, 0.2789], ["In", 0.75, 0.25, 0.2789], ["In", 0.5, 0.5, 0.2789], ["In", 0.75, 0.75, 0.2789], ["P", 0.125, 0.375, 0.2325], ["P", 0.375, 0.125, 0.2325], ["P", 0.125, 0.875, 0.2325], ["P", 0.375, 0.625, 0.2325], ["P", 0.625, 0.375, 0.2325], ["P", 0.875, 0.125, 0.2325], ["P", 0.625, 0.875, 0.2325], ["P", 0.875, 0.625, 0.2325], ["In", 0.0, 0.25, 0.186], ["In", 0.25, 0.0, 0.186], ["In", 0.0, 0.75, 0.186], ["In", 0.25, 0.5, 0.186], ["In", 0.5, 0.25, 0.186], ["In", 0.75, 0.0, 0.186], ["In", 0.5, 0.75, 0.186], ["In", 0.75, 0.5, 0.186], ["P", 0.125, 0.125, 0.1395], ["P", 0.375, 0.375, 0.1395], ["P", 0.125, 0.625, 0.1395], ["P", 0.375, 0.875, 0.1395], ["P", 0.625, 0.125, 0.1395], ["P", 0.875, 0.375, 0.1395], ["P", 0.625, 0.625, 0.1395], ["P", 0.875, 0.875, 0.1395], ["In", 0.9973, 0.0007, 0.0937], ["In", 0.2432, 0.2557, 0.0955], ["In", 0.9901, 0.5065, 0.092], ["In", 0.2553, 0.7464, 0.0949], ["In", 0.5098, 0.993, 0.0929], ["In", 0.7443, 0.2541, 0.0918], ["In", 0.5026, 0.5006, 0.0906], ["In", 0.7564, 0.7452, 0.0891], ["P", 0.1205, 0.3792, 0.0476], ["P", 0.375, 0.1302, 0.0533], ["P", 0.1245, 0.8679, 0.0499], ["P", 0.3883, 0.6399, 0.0455], ["P", 0.6107, 0.3638, 0.0408], ["P", 0.8745, 0.1296, 0.0475], ["P", 0.6413, 0.8832, 0.042], ["P", 0.8617, 0.6065, 0.0368], ["In", 0.9884, 0.2652, 0.002], ["In", 0.2708, 0.9898, 0.0128], ["In", 0.022, 0.7188, 0.0049], ["In", 0.2488, 0.5105, 0.0086], ["In", 0.4566, 0.252, 0.9962], ["In", 0.7357, 0.041, 0.9953], ["In", 0.5189, 0.7627, 0.9929], ["In", 0.7208, 0.446, 0.9781], ["O", 0.8292, 0.7868, 0.898], ["Lu", 0.7472, 0.2268, 0.8251], ["Lu", 0.84, 0.7055, 0.8338], ["O", 0.8849, 0.1941, 0.7777], ["O", 0.4081, 0.4948, 0.8714], ["O", 0.8421, 0.0818, 0.8539], ["Lu", 0.8906, 0.2081, 0.9119], ["Lu", 0.1342, 0.8915, 0.8311], ["O", 0.0871, 0.4254, 0.8015], ["O", 0.008, 0.996, 0.7971], ["O", 0.2123, 0.8056, 0.5417], ["O", 0.9102, 0.5854, 0.7819], ["O", 0.962, 0.2846, 0.8595], ["Lu", 0.3341, 0.9432, 0.5444], ["Lu", 0.5824, 0.4614, 0.8447], ["Lu", 0.8634, 0.229, 0.7124], ["Lu", 0.0572, 0.9457, 0.7343], ["Lu", 0.214, 0.3772, 0.5757], ["Lu", 0.7496, 0.9551, 0.8868], ["O", 0.56, 0.4129, 0.5229], ["O", 0.3806, 0.966, 0.7127], ["O", 0.491, 0.9325, 0.7954], ["O", 0.5242, 0.7534, 0.6437], ["O", 0.7148, 0.3446, 0.7247], ["Lu", 0.1588, 0.7133, 0.6898], ["Lu", 0.3273, 0.6709, 0.857], ["O", 0.169, 0.5709, 0.8658], ["Lu", 0.4824, 0.9998, 0.9288], ["Lu", 0.5453, 0.7907, 0.5105], ["O", 0.22, 0.5524, 0.5647], ["O", 0.6, 0.0642, 0.8818], ["O", 0.4691, 0.528, 0.6057], ["O", 0.2996, 0.9823, 0.6101], ["O", 0.5438, 0.521, 0.6946], ["Lu", 0.3548, 0.6605, 0.5822], ["O", 0.5675, 0.8291, 0.7305], ["O", 0.0411, 0.8081, 0.9488], ["Lu", 0.8287, 0.0051, 0.7877], ["O", 0.4594, 0.6371, 0.5272], ["Lu", 0.0457, 0.6789, 0.8967], ["O", 0.4625, 0.8388, 0.57], ["Lu", 0.6072, 0.5559, 0.5624], ["Lu", 0.9301, 0.4436, 0.8344], ["O", 0.7496, 0.8685, 0.8233], ["O", 0.5515, 0.2744, 0.8418], ["Lu", 0.066, 0.6279, 0.5497], ["O", 0.7701, 0.7912, 0.6623], ["O", 0.9623, 0.4852, 0.5219], ["Lu", 0.1817, 0.381, 0.7444], ["O", 0.2826, 0.5032, 0.7887], ["O", 0.7565, 0.0078, 0.6101], ["O", 0.0489, 0.2881, 0.5888], ["Lu", 0.6215, 0.868, 0.6067], ["O", 0.8298, 0.2448, 0.5312], ["O", 0.3947, 0.8886, 0.9785], ["Lu", 0.6872, 0.4221, 0.6612], ["Lu", 0.526, 0.3172, 0.7374], ["O", 0.6608, 0.0938, 0.7878], ["O", 0.8767, 0.8937, 0.7331], ["Lu", 0.8504, 0.6498, 0.6237], ["Lu", 0.7118, 0.0901, 0.5452], ["O", 0.3669, 0.409, 0.9766], ["Lu", 0.6291, 0.6952, 0.6925], ["O", 0.7807, 0.5636, 0.6873], ["O", 0.2355, 0.7501, 0.8055], ["Lu", 0.3548, 0.8386, 0.7652], ["Lu", 0.0847, 0.1799, 0.6507], ["O", 0.366, 0.2848, 0.5997], ["O", 0.4534, 0.1595, 0.758], ["O", 0.6061, 0.8584, 0.9282], ["O", 0.2108, 0.2443, 0.8559], ["O", 0.064, 0.7626, 0.7459], ["O", 0.0531, 0.0497, 0.6018], ["O", 0.9802, 0.5248, 0.6031], ["O", 0.2194, 0.4311, 0.6427], ["O", 0.094, 0.8827, 0.6717], ["Lu", 0.4004, 0.4133, 0.6521], ["O", 0.5729, 0.1614, 0.5825], ["Lu", 0.1101, 0.621, 0.789], ["O", 0.4009, 0.8736, 0.4842], ["O", 0.0968, 0.0345, 0.8758], ["O", 0.7564, 0.4142, 0.8171], ["O", 0.9075, 0.5737, 0.8779], ["O", 0.8435, 0.0298, 0.9414], ["Lu", 0.8479, 0.9611, 0.6697], ["O", 0.5541, 0.4676, 0.7784], ["O", 0.8874, 0.8206, 0.4841], ["O", 0.2932, 0.3181, 0.5189], ["Lu", 0.0556, 0.4795, 0.6628], ["O", 0.9886, 0.6571, 0.6706], ["O", 0.3906, 0.6893, 0.9258], ["O", 0.2522, 0.162, 0.6744], ["O", 0.0477, 0.1686, 0.9517], ["O", 0.5296, 0.0072, 0.652], ["O", 0.0146, 0.7536, 0.8365], ["Lu", 0.4545, 0.5222, 0.9372], ["O", 0.6072, 0.6151, 0.9674], ["Lu", 0.8876, 0.3907, 0.5725], ["O", 0.7411, 0.2692, 0.8909], ["O", 0.2184, 0.9644, 0.7718], ["Lu", 0.4113, 0.5654, 0.749], ["Lu", 0.7347, 0.5017, 0.7586], ["Lu", 0.001, 0.1413, 0.5485], ["Lu", 0.5617, 0.009, 0.7308], ["Lu", 0.8384, 0.8467, 0.5459], ["O", 0.3366, 0.7196, 0.7137], ["O", 0.1602, 0.2095, 0.765], ["Lu", 0.2462, 0.1281, 0.9032], ["O", 0.4474, 0.6893, 0.7999], ["O", 0.3846, 0.1008, 0.5154], ["O", 0.2057, 0.7947, 0.8868], ["O", 0.7176, 0.7226, 0.5775], ["O", 0.0204, 0.3224, 0.6925], ["Lu", 0.1253, 0.881, 0.6067], ["O", 0.6109, 0.151, 0.4924], ["Lu", 0.0303, 0.9867, 0.9351], ["O", 0.7457, 0.4897, 0.5998], ["O", 0.6551, 0.6432, 0.8522], ["O", 0.6532, 0.6447, 0.4902], ["O", 0.2517, 0.7503, 0.6303], ["Lu", 0.2503, 0.7915, 0.9489], ["Lu", 0.2892, 0.1095, 0.7383], ["O", 0.1346, 0.5462, 0.7206], ["Lu", 0.6596, 0.1496, 0.6422], ["O", 0.7185, 0.683, 0.7585], ["O", 0.3629, 0.3892, 0.7212], ["O", 0.3725, 0.0284, 0.8746], ["O", 0.5344, 0.2786, 0.6679], ["O", 0.86, 0.3389, 0.9649], ["O", 0.7925, 0.2766, 0.6438], ["Lu", 0.3868, 0.8549, 0.6599], ["O", 0.2077, 0.9868, 0.9524], ["O", 0.6012, 0.4223, 0.924], ["Lu", 0.391, 0.1258, 0.6331], ["O", 0.1085, 0.1007, 0.4983], ["Lu", 0.6017, 0.7814, 0.7965], ["O", 0.9746, 0.0859, 0.6914], ["Lu", 0.2417, 0.4168, 0.8451], ["Lu", 0.4653, 0.2596, 0.5394], ["Lu", 0.0538, 0.1696, 0.8192], ["O", 0.9734, 0.7706, 0.5835], ["Lu", 0.6823, 0.7028, 0.9142], ["O", 0.5982, 0.1246, 0.9686], ["Lu", 0.5801, 0.2394, 0.9087], ["Lu", 0.8919, 0.7095, 0.7252], ["O", 0.4041, 0.1818, 0.938], ["O", 0.8859, 0.016, 0.5278], ["Lu", 0.4958, 0.0919, 0.826], ["O", 0.1595, 0.6325, 0.9729], ["O", 0.1125, 0.64, 0.4849], ["O", 0.7318, 0.0757, 0.6999], ["O", 0.6628, 0.9168, 0.5363]]}, "definitions": "The barrier for holes is the channel's valence edge less the insulator's, and that for electrons is the insulator's conduction edge less the channel's. By our own rule, the glass's valence edge passes over one filled level for every 20 anions, which in oxides usually puts it 0.2 to 0.7 eV under the highest, and with nitrogen can put it further. Its conduction edge passes over up to as many empty levels that are spread over fewer than ten atoms.", "run_times": ["r²SCAN and HSE06 on the channel's crystal in our DFT code (8 atoms): 28 s on 16 vCPUs (AMD EPYC).", "melt, quench and vibrations of the glass with PET-MAD, 6 runs (100 atoms): 776 to 1,995 s each on 4 vCPUs (AMD EPYC, Intel Xeon).", "r²SCAN relaxation of the glass in our DFT code, 6 runs (100 atoms): 135 to 831 s each on 16 vCPUs (AMD EPYC).", "levels of the glass in our DFT code, once with HSE06 and twice with dielectric-dependent PBE0, 6 runs (100 atoms): 531 to 915 s each on 16 vCPUs (AMD EPYC, Intel Xeon).", "melt and quench of the insulator on the channel with PET-MAD, 10 runs (240 atoms): 660 to 1,593 s each on 16 vCPUs (AMD EPYC, Intel Xeon).", "r²SCAN relaxation of the stack in our DFT code, 10 runs (240 atoms): 294 to 681 s each on 16 vCPUs (AMD EPYC, Intel Xeon)."]}